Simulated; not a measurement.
{"formula": "Y2NiPtC", "space_group": "P4/mmm", "property": "relaxed structure and formation energy", "method": {"name": "r²SCAN", "program": "our DFT code", "known_error": "On alloys and other crystals with few anions or none in our tests, it missed measured formation enthalpies by 0.05 eV per atom and volumes by 1.5% on average. Its competing phases and elements may have used any of our builds. Put on one zero, their energies agreed within 0.13 meV per atom in nine of ten, but about one magnetic run in fifty ended in another state."}, "notes": ["A learned potential took the relaxation's first steps, and DFT finished it. No distortion of lower symmetry was looked for, except any that an order of spins or orbitals brings, so the crystal may be unstable against one.", "The values with spin–orbit coupling rest on a further run, with no atom moved. All the others leave it out. In our tests on six compounds, our DFT code and VASP differed by 0.01 eV per atom on average in the coupling's effect on the formation energy.", "The hull is built from a list of measured and predicted phases of these elements, in the same method. Most of those were relaxed by a learned potential and then loosely by DFT, which in a few left the potential's cell as it was.", "In our tests the cohesive energies of 22 transition metals missed by 0.4 eV per atom on average, and a compound carries its elements' errors in proportion.", "The states at the Fermi level are averaged over about 0.1 eV.", "Our list of phases has no other structure of this formula, so none was compared."], "structure": {"cell": {"a": 4.954, "c": 3.597}, "sites": [["Y", "2e", 0, 0.5, 0.5], ["Ni", "1a", 0, 0, 0], ["Pt", "1c", 0.5, 0.5, 0], ["C", "1b", 0, 0, 0.5]], "relaxed_in": "r²SCAN", "before_relaxation": {"source": "a calculated one from the Alexandria database", "space_group": "P4/mmm", "cell": {"a": 4.97, "c": 3.635}, "sites": [["Y", "2e", 0, 0.5, 0.5], ["Ni", "1a", 0, 0, 0], ["Pt", "1c", 0.5, 0.5, 0], ["C", "1b", 0, 0, 0.5]]}}, "values": {"formation_energy_eV_per_atom": -0.743, "energy_above_hull_meV_per_atom": 82, "cohesive_energy_eV_per_atom": 5.98, "band_gap_eV": 0.0, "states_at_fermi_level_per_eV_per_atom": 0.46, "unenhanced_sommerfeld_coefficient_mJ_per_K2_per_mol_of_atoms": 1.08, "density_g_per_cm3": 8.34, "volume_Å3_per_atom": 17.66, "magnetic_order": "none", "formation_energy_with_spin_orbit_eV_per_atom": -0.723, "band_gap_with_spin_orbit_eV": 0.0, "states_at_fermi_level_with_spin_orbit_per_eV_per_atom": 0.48, "dimensions_of_bonding": 3, "is_polar": false, "nearest_neighbours_Å": {"Ni–C": 1.8, "Y–C": 2.48, "Y–Pt": 3.06}, "neighbours": {"Y": "2 C at 2.48 Å (180° apart), 4 Ni at 3.06 Å, 4 Pt at 3.06 Å and 6 Y (4 at 3.50 and 2 at 3.60 Å)", "Ni": "2 C at 1.80 Å (180° apart) and 8 Y at 3.06 Å", "Pt": "8 Y at 3.06 Å, 4 Ni at 3.50 Å and 2 Pt at 3.60 Å", "C": "2 Ni at 1.80 Å (180° apart) and 4 Y at 2.48 Å [CNi₂Y₄ octahedron]"}, "shortest_distances_of_other_pairs_Å": {"Ni–Ni": 3.6}, "lowest_mixture_of_other_formulas": [{"formula": "YNiC", "space_group": "P4_2/mmc", "share_of_atoms": 0.6, "formation_energy_eV_per_atom": -0.474, "structure_is_by_analogy": true}, {"formula": "YPt", "space_group": "Pnma", "share_of_atoms": 0.4, "formation_energy_eV_per_atom": -1.351, "structure_is_from": "the Materials Project"}], "energy_above_that_mixture_meV_per_atom": 82}, "notes_on_the_results": {"notes": ["The formation energy is relative to hcp Y (ferromagnetic in r²SCAN, unlike the real metal; the moments lower that metal by about 40 meV per Y atom), ferromagnetic fcc Ni, fcc Pt and graphite.", "No lower state came from starting with parallel or opposed spins."]}, "run_times": {"relaxation_and_ground_state": ["The learned potential PET-OMat, first guess at the structure, which DFT may not use (5 atoms): 11 s on 4 vCPUs (AMD EPYC).", "Our DFT code, r²SCAN single point, 12 runs: from 8 s (5 atoms, 350 k-points, light settings) to 49 s (10 atoms, 192 k-points, spin-polarised, light settings) on 4 vCPUs (Intel Xeon), summing to 4.2 min.", "Our DFT code, r²SCAN relaxation (5 atoms, 432 k-points, 5 steps): 19 s on 4 vCPUs (Intel Xeon).", "Our DFT code, r²SCAN single point with band energies (5 atoms, 504 k-points, bands at 239 k-points): 18 s on 4 vCPUs (Intel Xeon).", "Our DFT code, r²SCAN single point with density of states (5 atoms, 250 k-points, 2,000-point k-mesh for the density of states): 23 s on 4 vCPUs (Intel Xeon).", "Our DFT code, r²SCAN+SOC single point with density of states (5 atoms, 250 k-points, 2,000-point k-mesh for the density of states): 14 s on 16 vCPUs (Intel Xeon).", "Together these used 25 vCPU-minutes."]}}